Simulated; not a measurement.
{"formula": "La3PdAg2In3", "space_group": "P-62m", "property": "Bader charges", "method": {"name": "r²SCAN, with Bader's analysis of the density", "program": "our DFT code", "known_error": "In our tests on over 100 crystals, our DFT code's and VASP's mean charges of an element differed by 0.01 e in the median, and by about 0.3 e at most, in perchlorates, where our DFT code's match a calculation with all the electrons."}, "notes": ["A Bader charge is not an oxidation state: in a salt it's usually smaller, and in an alloy it also counts how the atoms share the space.", "Our own script averages the atoms' charges, and gives any maximum of the density on a bond between two like atoms of a non-metal or metalloid to those atoms.", "Electrons between the atoms, as in an electride, count as an atom's unless the density has a maximum there."], "structure": {"cell": {"a": 7.732, "c": 4.404}, "sites": [["La", "3f", 0.4072, 0, 0], ["Pd", "1a", 0, 0, 0], ["Ag", "2d", "1/3", "2/3", 0.5], ["In", "3g", 0.7619, 0, 0.5]], "relaxed_in": "r²SCAN", "starting_structure": "a calculated one from the Open Quantum Materials Database"}, "values": {"mean_charges_e": {"La": 1.4, "Pd": -1.1, "Ag": -1.09, "In": -0.3}, "mean_basin_volumes_Å3": {"La": 24.1, "Pd": 23.4, "Ag": 27.1, "In": 26.0}}, "ground_state": {"method": "r²SCAN", "program": "our DFT code", "energy_above_hull_meV_per_atom": 29, "magnetic_order": "none"}, "run_times": {"this_property": ["Our DFT code, r²SCAN single point with Bader charges (9 atoms, 539 k-points): 44 s on 4 vCPUs (AMD EPYC)."]}}